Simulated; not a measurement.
{"formula": "Sr2MnPd3Sn4", "space_group": "P-4m2", "property": "orbital make-up of the electronic states", "method": {"name": "r²SCAN, with Löwdin's projections of the states", "program": "our DFT code", "known_error": "In our tests on 61 crystals, our DFT code and VASP agreed within 0.05 eV on a centre and 1 point on a share nine times in ten, but another choice of orbitals often changes a share by 10 to 60% of itself, and typically moves a centre by 0.1 eV, or by 0.3 for an early metal's d and 0.7 for a metal's p."}, "notes": ["Our DFT code projects the states on free atoms' orbitals, made orthogonal by Löwdin's method, and our own script averages over energy, so counts and shares are approximate.", "A shell's centre is the mean energy of the middle 80% of its filled states, over all its element's atoms, and its marks are the means around their 10% and 90% points. Its count includes its share of the bonds, so a formally empty shell has one too.", "Energies are from the Fermi level, and states are counted down to −12 eV, or −17 for Sn 5s and Sn 5p. A shell may have gaps between its marks, so its centre is a mean and needn't be a level. Weight in a distant band can pull a mark far out, and the centre too.", "Densities of states are of both spins, and are converged to about 5%, except beside narrow peaks and in dips. Those at the Fermi level are averaged over about 0.1 eV, so beside a steep edge they take in its tail.", "The rest of the states lies in shells that aren't named, such as most elements' outer s, or in no orbital, as between the atoms. Most metals' empty p shells aren't projected on, so their neighbours' counts and shares take in part of that weight.", "The empty d shell of Sr is projected on for the shares, and not for the counts.", "The d shell of Sr is wide enough to take in part of the neighbours' states, so its weight at the Fermi level can be too high.", "These states are calculated without spin–orbit coupling, which would split Sn 5p.", "The remaining notes are on the crystal's structure and ground state.", "r²SCAN can give a metal moments that are too large, or that the real one lacks, and can choose the wrong order."], "structure": {"cell": {"a": 4.578, "c": 11.236}, "sites": [["Sr", "2g", 0, 0.5, 0.2474], ["Mn", "1a", 0, 0, 0], ["Pd", "1b", 0.5, 0.5, 0], ["Pd", "2g", 0, 0.5, 0.6286], ["Sn", "1c", 0.5, 0.5, 0.5], ["Sn", "1d", 0, 0, 0.5], ["Sn", "2g", 0, 0.5, 0.869]], "relaxed_in": "r²SCAN", "starting_structure": "a calculated one from the Alexandria database"}, "values": {"filled_shells": {"Mn 3d": {"electrons_per_atom": 5.5, "centre_eV": -3.28, "lower_mark_eV": -4.1, "upper_mark_eV": -1.4}, "Pd 4d": {"electrons_per_atom": 9.4, "centre_eV": -3.2, "lower_mark_eV": -4.4, "upper_mark_eV": -1.8}, "Sn 5s": {"electrons_per_atom": 1.5, "centre_eV": -7.44, "lower_mark_eV": -9.3, "upper_mark_eV": -2.2}, "Sn 5p": {"electrons_per_atom": 3.1, "centre_eV": -2.57, "lower_mark_eV": -5.2, "upper_mark_eV": -0.4}}, "states_at_the_fermi_level_per_eV_per_atom": 0.49, "mean_states_per_eV_per_atom_in_ranges_from_the_fermi_level": {"−1.5 to 0 eV": 0.57, "−0.3 to 0 eV": 0.47, "0 to 0.3 eV": 0.47, "0 to 1.5 eV": 0.42}, "shares_at_the_fermi_level_percent": {"Sn 5p": 45, "Pd 4d": 17, "Sr 4d": 16, "Mn 3d": 10, "Sn 5s": 5, "the rest": 7}, "states_at_the_fermi_level_per_eV_per_atom_of_its_element": {"Sr 4d": 0.4, "Mn 3d": 0.5, "Pd 4d": 0.28, "Sn 5s": 0.059, "Sn 5p": 0.54}}, "ground_state": {"method": "r²SCAN", "program": "our DFT code", "energy_above_hull_meV_per_atom": 36, "magnetic_order": "antiferromagnetic"}, "notes_on_the_results": {"notes": ["Within 1.5 eV of the Fermi level the density of states, per eV and atom and averaged over about 0.1 eV, is highest (0.64) at −0.55 eV. Within 1.5 eV of the Fermi level it is lowest (0.33) at +0.75 eV."]}, "run_times": {"this_property": ["Our DFT code, r²SCAN single point with density of states, 2 runs (20 atoms, 192 k-points, 588-point k-mesh for the density of states, spin-polarised): 2.6 to 2.7 min each on 16 vCPUs (AMD EPYC).", "Of these, the runs added for the analysis of the shells (methods run: r²SCAN) used 41 vCPU-minutes.", "Of these, the runs added for the analysis of the Fermi level (methods run: r²SCAN) used 43 vCPU-minutes.", "A calculation may also rest on runs that weren't added for it."]}}